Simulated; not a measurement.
{"formula": "Li2Te", "space_group": "Fm-3m", "property": "relaxed structure and ground state", "method": {"name": "PBEsol", "program": "VASP 6.6.1", "in_general": "The crystal is relaxed with density functional theory in VASP, a plane-wave PAW code, using PBEsol, a GGA functional, with spin. DFT starts from a learned potential's guess (PET-MAD or PET-OMat) where that lies near the starting structure, and from the starting structure too where the guess goes far. A few collinear magnetic orders are tried wherever a moment survives, and the relaxation keeps the starting symmetry unless such an order lowers it. All this is at 0 K, for perfectly ordered crystals, without zero-point energy, spin–orbit coupling, a Hubbard U or long-range dispersion forces. VASP gives the energies, forces and stresses, and our own optimiser moves the atoms and the cell, with the stress corrected for the finite cutoff.", "caveats": ["Spin–orbit coupling, which is left out, may narrow this gap. In our tests on 257 tellurides, pooled over methods from PBE and r²SCAN to hybrids and G₀W₀, it took 0.2 eV off the gap in the median, and up to 0.6."]}, "values": {"volume_Å3_per_atom": 22.44, "density_g_per_cm3": 3.49, "formation_energy_eV_per_atom": -1.024, "band_gap_eV": 2.34, "least_direct_gap_eV": 3.11, "magnetic_order": "none"}, "structure": {"cell": {"a": 6.458}, "sites": [["Li", "8c", 0.25, 0.25, 0.25], ["Te", "4a", 0, 0, 0]], "relaxed_in": "PBEsol", "starting_structure": "a measured one from the Crystallography Open Database", "before_relaxation": {"space_group": "Fm-3m", "cell": {"a": 6.504}, "sites": [["Li", "8c", 0.25, 0.25, 0.25], ["Te", "4a", 0, 0, 0]]}}, "measured": ["Measured at an unlisted temperature: a = 6.504 Å (Zintl et al., Zeitschrift für Elektrochemie und angewandte physikalische Chemie 40, 588, 1934; COD 1010875). Cells that old were often given in kX units, and so may be 0.2% too short. The relaxed volume is 2.1% smaller."], "notes_on_the_results": {"notes": ["Relaxed Li₂Te: space group Fm-3m, 3 atoms in the primitive cell, 22.44 Å³ per atom, 3.49 g/cm³", "Neighbours: Li has 4 Te at 2.80 Å [LiTe₄ tetrahedron]. Te has 8 Li at 2.80 Å [TeLi₈ cube]. The shortest Li–Li distance is 3.23 Å.", "Formation energy: −1.024 eV per atom, from bcc Li (space group Im-3m) and trigonal Te (space group P3_121).", "Magnetism: no moments survive from a start with parallel spins.", "Band gap (PBEsol): 2.34 eV, indirect, from Γ to X. The least direct gap is 3.11 eV, at Γ. Spin–orbit coupling, which is left out, may narrow this gap. In our tests on 257 tellurides, pooled over methods from PBE and r²SCAN to hybrids and G₀W₀, it took 0.2 eV off the gap in the median, and up to 0.6."]}, "run_times": {"this_calculation": ["VASP, PBEsol single point, 2 runs (3 atoms): 7 s (4×4×4 k-mesh, spin-polarised, light settings) and 8 s (7×7×7 k-mesh) on 16 vCPUs (AMD EPYC).", "The learned potential PET-OMat, finite-difference Hessian to precondition DFT's relaxation (3 atoms): 8 s on 4 vCPUs (AMD EPYC).", "VASP, PBEsol relaxation (3 atoms, 4×4×4 k-mesh, 2 steps): 7 s on 16 vCPUs (AMD EPYC).", "VASP, PBEsol single point with band energies (3 atoms, 5×5×5 k-mesh, bands at 59 k-points): 13 s on 16 vCPUs (AMD EPYC).", "Together these used 9.9 vCPU-minutes."]}}